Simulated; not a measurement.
{"formula": "Fe3RhAs8", "space_group": "P2/m", "property": "plasma frequency and Fermi velocity", "method": {"name": "r²SCAN", "program": "The DFT code and BoltzTraP2 26.3.1", "known_error": "In our tests on 28 metals, its plasma frequencies missed the measured ones by 13% in the median and were mostly too high, most of all in the magnets Fe and FeSn, at 1.7 and 2.6 times the measured."}, "notes": ["BoltzTraP2 interpolated the bands from 722 irreducible k-points. The sums over the Fermi surface are at 300 K, without spin–orbit coupling. The plasma frequency is Drude's, unscreened. All electrons are taken to have one mean free path λ, which isn't calculated. Correlations that make electrons heavier are left out.", "These are the figures of the magnetic order that is given, and can change much with that order.", "The remaining notes are on the crystal's structure and ground state.", "r²SCAN puts the magnetic metals Cr, Fe and Co too low in energy beside many of their compounds, so one that has been made can seem unstable, most of all where that element is among its competing phases.", "r²SCAN can give a metal moments that are too large, or that the real one lacks, and can choose the wrong order."], "structure": {"cell": {"a": 5.282, "b": 2.977, "c": 12.051, "beta": 90.05}, "sites": [["Fe", "1a", 0, 0, 0], ["Fe", "2n", 0.4985, 0.5, 0.7523], ["Rh", "1c", 0, 0, 0.5], ["As", "2m", 0.179, 0, 0.6895], ["As", "2m", 0.1822, 0, 0.1789], ["As", "2n", 0.32, 0.5, 0.933], ["As", "2n", 0.3355, 0.5, 0.4277]], "relaxed_in": "r²SCAN", "starting_structure": "a calculated one, made by putting other elements into a structure from the Materials Project or the Crystallography Open Database and relaxing it with the learned potential PET-OMat"}, "values": {"plasma_frequency_eV": 1.73, "rms_fermi_velocity_1e5_m_per_s": 2.91, "resistivity_times_mean_free_path_1e-16_ohm_m2": 56.5, "lowest_plasma_frequency_eV": 0.85, "highest_plasma_frequency_eV": 2.42, "resistivity_times_mean_free_path_along_best_axis_1e-16_ohm_m2": 35.0, "resistivity_times_mean_free_path_along_worst_axis_1e-16_ohm_m2": 180, "spin_polarisation_of_current_percent": 11}, "ground_state": {"method": "r²SCAN", "program": "dft", "energy_above_hull_meV_per_atom": 18, "magnetic_order": "ferrimagnetic"}, "notes_on_the_results": {"notes": ["The plasma frequency is 2.42 eV along b, 1.57 at 6° from a and 0.85 at 6° from the normal to the ab plane, with a root mean square of 1.73.", "The resistivity times λ is 35.0 × 10⁻¹⁶ Ω m² along b, 52.7 at 5° from a and 180 at 5° from the normal to the ab plane, with a harmonic mean of 56.5.", "The mean plasma frequency is 1.29 eV for the majority spin and 1.16 eV for the minority spin, which add in squares. In these sums the two spins have 0.09 and 0.12 states per eV and atom, with root-mean-square velocities of 3.34 and 2.56 × 10⁵ m/s. With one relaxation time, the current's spin polarisation is 11%, in favour of the majority spin."]}, "run_times": {"this_property": ["r²SCAN single point with band energies, 6 runs (24 atoms, 240 k-points, spin-polarised): from 2.6 min (bands at 100 k-points) to 4.7 min (bands at 320 k-points) on 16 vCPUs (AMD EPYC), summing to 24 min.", "BoltzTraP2, band interpolation and Boltzmann transport, 3 runs (24 atoms, 12 bands): from 3 s (100 irreducible k-points) to 5 s (722 irreducible k-points) on 4 vCPUs (AMD EPYC), summing to 12 s.", "Together these used 6.4 vCPU-hours."]}}